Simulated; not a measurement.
{"formula": "Cs2VF4", "space_group": "I4/mmm", "property": "magnetic ordering temperature, exchange couplings and magnons", "method": {"name": "r²SCAN+U (U = 1 eV on V) fit to collinear orders' energies, with a classical Monte Carlo", "program": "The DFT code and UppASD 6.0.2", "known_error": "On oxides and fluorides with a U it was mostly too low, and came within a quarter of the measured ordering temperature for 7 of 9 in our first test but only 1 of 11 in a second, where it gave 0.1 to 2 times the measured one, and it was far too high for a ferromagnetic iodide."}, "notes": ["The couplings are from the energies of collinear orders, with the relaxed crystal held. 14 runs were made, in cells of up to 28 atoms. The k-meshes have 16 to 36 points.", "The Curie–Weiss temperature is much rougher than an ordering temperature, and can have the wrong sign where couplings compete.", "A coupling's neighbours are the number of such pairs that an atom of its first site has, on average.", "With the same couplings, quantum spins S would have mean-field and Curie–Weiss temperatures (S + 1)/S times as large as these classical ones.", "With a U the couplings and magnons may still be too strong. Classical spins order too low, which can hide that in the temperature.", "The remaining notes are on the crystal's structure and ground state.", "In our tests on five chlorides and bromides, the gap in r²SCAN with a U was up to 1.5 eV too narrow. We have tested no fluoride, whose gap may be several eV too narrow.", "r²SCAN+U can choose the wrong magnetic order, or give one to a crystal that really has none."], "caution": "Some of these results are doubtful; see the notes after them.", "values": {"neel_temperature_K": 27, "mean_field_temperature_K": 65, "curie_weiss_temperature_K": -66, "model_keeps_the_order": true, "magnon_bandwidth_meV": 11, "fastest_magnon_speed_km_per_s": 5.1, "mean_spins_with_what_they_induce_μB": {"V": 3.0}, "chief_couplings": [{"pair": "V–V", "distance_Å": 4.27, "neighbours": 4, "spins": "opposed", "J_meV": -4.24}, {"pair": "V–V", "distance_Å": 6.04, "neighbours": 4, "spins": "parallel", "J_meV": -0.01}, {"pair": "V–V", "distance_Å": 7.97, "neighbours": 8, "spins": "half opposed", "J_meV": 0.0}, {"pair": "V–V", "distance_Å": 8.54, "neighbours": 4, "spins": "parallel", "J_meV": -0.01}]}, "structure": {"cell": {"a": 4.27, "c": 14.757}, "sites": [["Cs", "4e", 0, 0, 0.3514], ["V", "2a", 0, 0, 0], ["F", "4c", 0, 0.5, 0], ["F", "4e", 0, 0, 0.1411]], "relaxed_in": "r²SCAN+U (U = 1 eV on V)", "starting_structure": "a calculated one from the Alexandria database"}, "ground_state": {"method": "r²SCAN+U", "program": "dft", "energy_above_hull_meV_per_atom": 0, "magnetic_order": "antiferromagnetic"}, "notes_on_the_results": {"notes": ["They are fitted to E = −Σ J e·e over pairs of unit vectors, so a positive J favours parallel spins. There are 4 couplings, out to 8.5 Å, which take in those of longer bonds. The fit misses the energies by 0.00 meV per spin, where those energies span 17 meV per spin.", "All of one atom's couplings add up to: V +16.9 meV. In such a sum each counts as positive where it favours this order. In the model, parallel spins lie 17 meV per spin above this order, with the structure held.", "In the model this order is stable against every small turn, so no spiral, canting or other order lies lower.", "In one direction its order has next to no stiffness, since its layers or chains are hardly coupled or since couplings cancel, and a lone layer or chain of such spins never quite orders. So the Monte Carlo's figure is only an estimate: the temperature at which the order spreads across the finite sample that was simulated, or across one of its layers. Whether and where the real crystal orders would depend on its anisotropy and on quantum fluctuations, which are left out.", "The magnons are from linear spin-wave theory without anisotropy. The long waves' speed in the slowest direction couldn't be settled."]}, "run_times": {"this_property": ["r²SCAN+U single point, 10 runs (spin-polarised): from 13 s (14 atoms, 36 k-points) to 29 s (28 atoms, 24 k-points) on 4 vCPUs, summing to 3.6 min.", "r²SCAN+U single point, 4 runs (28 atoms, spin-polarised): from 11 s (24 k-points) to 21 s (18 k-points) on 16 vCPUs (Intel Xeon), summing to 57 s.", "UppASD, classical Heisenberg Monte Carlo temperature scan with the model's ground state and spin waves (2 spins and 20 couplings per cell, supercells of some thousands of spins): 49 s on 16 vCPUs (AMD EPYC).", "Together these used 43 vCPU-minutes."]}}